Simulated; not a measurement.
{"formula": "Ni(BrO4)2·6H2O", "space_group": "P-3", "property": "Bader charges", "method": {"name": "r²SCAN+rVV10, with Bader's analysis of the density", "program": "our DFT code", "known_error": "In our tests on over 100 crystals, our DFT code's and VASP's mean charges of an element differed by 0.01 e in the median, and by about 0.3 e at most, in perchlorates, where our DFT code's match a calculation with all the electrons."}, "notes": ["Sites are numbered by element in the order of the structure's list, and are given only where an element's atoms differ by 0.05 e or more.", "A Bader charge is not an oxidation state: in a salt it's usually smaller, and in an alloy it also counts how the atoms share the space.", "Our own script averages the atoms' charges, and gives any maximum of the density on a bond between two like atoms of a non-metal or metalloid to those atoms.", "The remaining notes are on the crystal's structure and ground state.", "Without a U, the gap in r²SCAN+rVV10 of a compound with moments on an open d shell can be several times too narrow.", "r²SCAN+rVV10 can choose the wrong magnetic order, or give one to a crystal that really has none."], "caution": "The crystal's structure or ground state is in some doubt; see the notes after the results.", "values": {"mean_charges_e": {"Ni": 1.37, "H": 0.64, "Br": 2.8, "O": -1.04}, "charges_of_unlike_sites_e": {"O1": -0.91, "O2": -1.21, "O3": -0.92}, "mean_basin_volumes_Å3": {"Ni": 8.8, "H": 1.9, "Br": 9.1, "O": 15.0}}, "structure": {"cell": {"a": 7.84, "c": 4.879}, "sites": [["Ni", "1a", 0, 0, 0], ["H", "6g", 0.1074, 0.359, 0.1515], ["H", "6g", 0.0662, 0.7934, 0.3377], ["Br", "2d", "1/3", "2/3", 0.677], ["O", "2d", "1/3", "2/3", 0.345], ["O", "6g", 0.0828, 0.2401, 0.2489], ["O", "6g", 0.1218, 0.4935, 0.789]], "relaxed_in": "r²SCAN+rVV10", "starting_structure": "a measured one from the Crystallography Open Database"}, "ground_state": {"method": "r²SCAN+rVV10", "program": "our DFT code", "energy_above_hull_meV_per_atom": 128, "magnetic_order": "ferromagnetic", "kind_of_order_is_decided_in_this_method": false}, "notes_on_the_results": {"notes": ["The remaining notes are on the crystal's structure and ground state.", "Its volume ends 11% smaller and its cell's c ends 10% shorter than in the measured structure from which it began. The calculation leaves out thermal and zero-point expansion.", "The magnetic order is undecided, since the lowest states are too close to rank with confidence."]}, "run_times": {"this_property": ["Our DFT code, r²SCAN+rVV10 single point with Bader charges (29 atoms, 180 k-points, spin-polarised): 32 s on 16 vCPUs (AMD EPYC)."]}}